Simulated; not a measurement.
{"formula": "ScNi5Al4", "space_group": "P4/mmm", "property": "relaxed structure and formation energy", "method": {"name": "r²SCAN", "program": "dft", "known_error": "On alloys and other crystals with few anions or none in our tests, it missed measured formation enthalpies by 0.05 eV per atom and volumes by 1.5% on average. Its competing phases and elements may have used any of our builds. Put on one zero, their energies agreed within 0.13 meV per atom in nine of ten, but about one magnetic run in fifty ended in another state."}, "notes": ["A learned potential took the relaxation's first steps, and DFT finished it. No distortion of lower symmetry was looked for, except any that an order of spins or orbitals brings, so the crystal may be unstable against one.", "The hull is built from a list of measured and predicted phases of these elements, in the same method. Most of those were relaxed by a learned potential and then loosely by DFT, which in a few left the potential's cell as it was.", "In our tests the cohesive energies of 22 transition metals missed by 0.4 eV per atom on average, and a compound carries its elements' errors in proportion.", "The states at the Fermi level are averaged over about 0.1 eV.", "A label such as Ni1 counts that element's sites, in the structure's order.", "The formation energy is relative to hcp Sc (ferromagnetic in r²SCAN, unlike the real metal; the moments lower that metal by about 40 meV per Sc atom), ferromagnetic fcc Ni and fcc Al.", "Our list of phases has no other structure of this formula, so none was compared."], "values": {"formation_energy_eV_per_atom": -0.622, "energy_above_hull_meV_per_atom": 32, "cohesive_energy_eV_per_atom": 4.79, "band_gap_eV": 0.0, "states_at_fermi_level_per_eV_per_atom": 0.53, "unenhanced_sommerfeld_coefficient_mJ_per_K2_per_mol_of_atoms": 1.25, "density_g_per_cm3": 5.95, "volume_Å3_per_atom": 12.46, "magnetic_order": "none", "dimensions_of_bonding": 3, "is_polar": false, "nearest_neighbours_Å": {"Ni–Al": 2.45, "Sc–Ni": 2.75}, "neighbours": {"Sc": "8 Ni at 2.75 Å, 4 Sc at 2.89 Å and 2 Al at 3.19 Å", "Ni1": "8 Al at 2.48 Å and 6 Ni (2 at 2.79 and 4 at 2.89 Å)", "Ni2": "4 Al at 2.45 Å, 4 Sc at 2.75 Å and 5 Ni (1 at 2.80 and 4 at 2.89 Å)", "Ni3": "8 Al (4 at 2.47 and 4 at 2.51 Å) and 6 Ni (1 at 2.79, 1 at 2.80 and 4 at 2.89 Å)", "Al1": "8 Ni (4 at 2.45 and 4 at 2.51 Å), 5 Al (1 at 2.84 and 4 at 2.89 Å) and 1 Sc at 3.19 Å", "Al2": "8 Ni (4 at 2.47 and 4 at 2.48 Å) and 6 Al (1 at 2.81, 1 at 2.84 and 4 at 2.89 Å)"}, "lowest_mixture_of_other_formulas": [{"formula": "NiAl", "space_group": "Pm-3m", "share_of_atoms": 0.6, "formation_energy_eV_per_atom": -0.676, "structure_is_from": "the Materials Project"}, {"formula": "ScNi2Al", "space_group": "Fm-3m", "share_of_atoms": 0.4, "formation_energy_eV_per_atom": -0.622, "structure_is_from": "the Materials Project"}], "energy_above_that_mixture_meV_per_atom": 32}, "structure": {"cell": {"a": 2.894, "c": 14.875}, "sites": [["Sc", "1a", 0, 0, 0], ["Ni", "1d", 0.5, 0.5, 0.5], ["Ni", "2h", 0.5, 0.5, 0.1238], ["Ni", "2h", 0.5, 0.5, 0.3121], ["Al", "2g", 0, 0, 0.2146], ["Al", "2g", 0, 0, 0.4056]], "relaxed_in": "r²SCAN", "before_relaxation": {"source": "a calculated one from the Alexandria database", "space_group": "P4/mmm", "cell": {"a": 2.935, "c": 14.888}, "sites": [["Sc", "1a", 0, 0, 0], ["Ni", "1d", 0.5, 0.5, 0.5], ["Ni", "2h", 0.5, 0.5, 0.1231], ["Ni", "2h", 0.5, 0.5, 0.3121], ["Al", "2g", 0, 0, 0.2145], ["Al", "2g", 0, 0, 0.4056]]}}, "notes_on_the_results": {"notes": ["The relaxed crystal is itself among the listed phases, one from Alexandria.", "No lower state came from starting with parallel or opposed spins."]}, "run_times": {"relaxation_and_ground_state": ["The learned potential PET-OMat, first guess at the structure, which DFT may not use (10 atoms): 8 s on 4 vCPUs (AMD EPYC).", "r²SCAN single point, 12 runs: from 10 s (10 atoms, 288 k-points, light settings) to 36 s (20 atoms, 144 k-points, spin-polarised, light settings) on 4 vCPUs (AMD EPYC), summing to 4.0 min.", "r²SCAN relaxation (10 atoms, 324 k-points, 7 steps): 20 s on 4 vCPUs (AMD EPYC).", "r²SCAN relaxation (10 atoms, 864 k-points, 5 steps): 11 s on 16 vCPUs (AMD EPYC).", "r²SCAN single point with band energies (10 atoms, 392 k-points, bands at 175 k-points): 8 s on 16 vCPUs (AMD EPYC).", "Together these used 23 vCPU-minutes."]}}